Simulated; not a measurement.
{"formula": "Cu2CdSnTe4", "space_group": "I-42m", "property": "surface energy and band edges", "of": {"face": "(1 1 2)", "terminations": ["Cu2CdSn, with 2 Te at 0.77 Å beneath it as cut", "2 Te, with 2 Te at 0.24 Å and Cu2CdSn at 1.02 Å beneath it as cut"]}, "method": {"name": "r²SCAN+rVV10 on a slab", "program": "dft"}, "notes": ["The cut breaks 3.0 Cu–Te (2.57 Å), 1.5 Cd–Te (2.82 Å) and 1.5 Sn–Te (2.79 Å) bonds per nm², for the two new faces together.", "The slab's two sides differ, so its energy and stress are their means, and any pair of numbers is in the order of the terminations.", "The slab is bare and stoichiometric. A learned potential (PET-OMat) chose its cut.", "The values leave out spin–orbit coupling.", "The remaining notes are on the crystal's structure and ground state.", "r²SCAN+rVV10 puts Cu's and Ag's filled d levels too high, so such a compound's gap is typically 0.6 to 1.1 eV too narrow, and can close.", "With spin–orbit coupling a gap in r²SCAN+rVV10 is usually too narrow, so it needn't be nearer the real one than the gap without."], "caution": "Some of these results are doubtful; see the notes after them.", "structure": {"cell": {"a": 6.218, "c": 12.3}, "sites": [["Cu", "4d", 0, 0.5, 0.25], ["Cd", "2a", 0, 0, 0], ["Sn", "2b", 0, 0, 0.5], ["Te", "8i", 0.2479, 0.2479, 0.358]], "relaxed_in": "r²SCAN+rVV10", "starting_structure": "a calculated one from the Materials Project", "slab": {"atoms": 40, "thickness_A": 17.9, "surface_cell": {"a": 7.56, "b": 8.79, "gamma": 90.0}}}, "values": {"mean_surface_energy_J_per_m2": null, "ionisation_energy_eV": null, "electron_affinity_eV": null}, "ground_state": {"method": "r²SCAN+rVV10", "program": "dft", "energy_above_hull_meV_per_atom": 12, "magnetic_order": "none"}, "notes_on_the_results": {"notes": ["As cut, the slab seems to have an electric field inside, from a polar cut or from charge that passes between its sides, and it wasn't relaxed. Another termination of this face needn't have one. Such a field tilts a slab's levels, and makes its energy depend on its thickness. So its figures are unreliable, and none is given as a value."], "on_the_method": {"known_error": "None applies, since it gives no value."}}, "run_times": {"this_property": ["The learned potential PET-OMat, first guess at the structure, which DFT may not use (8 atoms): 9 s on 4 vCPUs (AMD EPYC).", "The learned potential PET-OMat, screening and relaxations of candidate slabs, 4 runs (at most 128 atoms): from 34 s (1 face) to 5.0 min (13 faces) on 16 vCPUs, summing to 7.4 min.", "r²SCAN+rVV10 relaxation in a fixed cell, 7 runs (cell with vacuum): from 3.0 min (24 atoms, 9 k-points, 5 steps) to 27 min (64 atoms, 8 k-points, 5 steps) on 16 vCPUs, summing to 77 min.", "r²SCAN+rVV10 single point, 13 runs: from 69 s (8 atoms, 960 k-points) to 11 min (40 atoms, 56 k-points, cell with vacuum) on 16 vCPUs, summing to 57 min.", "r²SCAN+rVV10 single point, 6 runs: from 47 s (8 atoms, 128 k-points) to 4.5 min (24 atoms, 9 k-points, cell with vacuum) on 4 vCPUs (Intel Xeon), summing to 13 min.", "r²SCAN+rVV10 single point with band energies, 2 runs (cell with vacuum): 4.2 min (32 atoms, 25 k-points, bands at 16 k-points) and 25 min (64 atoms, 15 k-points, bands at 14 k-points) on 16 vCPUs.", "r²SCAN+rVV10 single point with band energies (8 atoms, 75 k-points, bands at 1 k-point): 29 s on 4 vCPUs (Intel Xeon).", "HSE06 single point with band energies, 2 runs (8 atoms, 75 k-points): 53 s (bands at 2 k-points) and 91 s (bands at 3 k-points) on 16 vCPUs.", "HSE06 single point, 3 runs: from 42 s (8 atoms, 75 k-points) to 10 min (24 atoms, 9 k-points, cell with vacuum) on 16 vCPUs, summing to 16 min.", "HSE06 single point (48 atoms, 6 k-points, cell with vacuum): 3.3 h on 32 vCPUs (AMD EPYC).", "Together these used 158 vCPU-hours.", "These runs were for 4 cuts of its faces together."]}}